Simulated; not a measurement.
{"formula": "NaTh2P3", "space_group": "Immm", "property": "band gap", "method": {"name": "HSE06, without phonons or spin–orbit coupling, but for the values that name the coupling", "program": "dft", "known_error": "In our tests on 27 semiconductors to which it gave under 1 eV, HSE06 missed the measured gap by 0.2 eV on average."}, "notes": ["The change that spin–orbit coupling makes to the gap is from HSE06 made self-consistent with it.", "Coordinates of k are in the reciprocal axes of the conventional cell."], "structure": {"cell": {"a": 4.205, "b": 5.766, "c": 12.774}, "sites": [["Na", "2a", 0, 0, 0], ["Th", "4i", 0, 0, 0.3383], ["P", "2d", 0.5, 0, 0.5], ["P", "4j", 0.5, 0, 0.1853]], "relaxed_in": "r²SCAN+rVV10", "starting_structure": "a calculated one from the Alexandria database"}, "values": {"band_gap_eV": 0.77, "gap_type": "indirect", "valence_top_at": "zone-boundary point k = (0, 0.5, 0.5)", "conduction_bottom_at": "zone-boundary point k = (0, 0, 1)", "least_direct_gap_eV": 0.82, "least_direct_gap_at": "zone-boundary point k = (0, 0, 1)", "band_gap_with_spin_orbit_eV": 0.74, "least_direct_gap_with_spin_orbit_eV": 0.84}, "ground_state": {"method": "r²SCAN+rVV10", "program": "dft", "energy_above_hull_meV_per_atom": 35, "band_gap_eV": 0.59, "band_gap_with_spin_orbit_eV": 0.58, "magnetic_order": "none"}, "run_times": {"this_property": ["HSE06 single point with band energies, 2 runs (6 atoms): 4 s (32 k-points, bands at 1 k-point) and 12 s (135 k-points, bands at 9 k-points) on 16 vCPUs.", "HSE06+SOC single point with band energies (6 atoms, 32 k-points, bands at 1 k-point): 44 s on 16 vCPUs (Intel Xeon).", "Together these used 16 vCPU-minutes."]}}